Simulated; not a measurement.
{"formula": "Ag2O3", "space_group": "Fdd2", "property": "core-level binding energy in X-ray photoemission", "of": {"line": "Ag 3d5/2"}, "method": {"name": "HSE06 without the valence electrons' spin–orbit coupling, with a core electron taken out of one atom in a supercell of 50 atoms, and the valence electrons relaxed (ΔSCF)", "program": "dft", "known_error": "In our tests without moments, this calculation in HSE06 put 15 measured lines of elements past Ti too low by 0.4 to 2.8 eV, so only differences between one element's crystals should be set against measurements."}, "notes": ["The hole leaves the supercell charged. The DFT code adds 0.21 eV for its periodic images, with the electrons' permittivity of 8.4 to 13.5 that it gives in r²SCAN.", "Counted from the valence band's top, an energy tells as much of that top as of the atom's charge, and a spectrum that is counted from the Fermi level would lie higher.", "The energies are the calculation's own, with no measured line to set their scale. In the supercell, the DFT code's search for a lower state of the electrons was off. Satellites, vibrations and surfaces are left out.", "The remaining notes are on the crystal's structure and ground state.", "In our tests on oxides and fluorides of Cu or Ag that is beyond divalent, the gap in r²SCAN was typically 45 to 65% narrower than HSE06's, which may itself be too wide."], "values": {"binding_energy_from_the_valence_band_top_eV": 365.11, "counted_from": "the valence band's top"}, "structure": {"cell": {"a": 10.495, "b": 12.902, "c": 3.695}, "sites": [["Ag", "16b", 0.1175, 0.2035, 0], ["O", "8a", 0, 0, 0.0864], ["O", "16b", 0.0173, 0.3323, 0.1199]], "relaxed_in": "r²SCAN", "starting_structure": "a measured one from the Crystallography Open Database"}, "ground_state": {"method": "r²SCAN", "program": "dft", "energy_above_hull_meV_per_atom": 86, "magnetic_order": "none"}, "notes_on_the_results": {"notes": ["The same calculation in plain r²SCAN gives 367.87 eV. Part of that difference is the core's own, and alike in all of the element's crystals."]}, "run_times": {"this_property": ["HSE06 single point (10 atoms, 80 k-points): 19 s on 16 vCPUs (AMD EPYC).", "r²SCAN DFPT permittivity and Born charges with their ground state (10 atoms, 375 k-points, 375-point k-mesh for the density and further k-points of its own for the field's response): 19 s on 16 vCPUs (AMD EPYC).", "pydefect, image-charge correction: 2 s on 4 vCPUs (AMD EPYC).", "HSE06 ΔSCF core-level binding energy from a ground state and a spin-polarised core-hole run (50 atoms, 16 k-points): 2.3 h on 32 vCPUs (AMD EPYC).", "r²SCAN single point (10 atoms, 80 k-points): 10 s on 4 vCPUs (AMD EPYC).", "r²SCAN ΔSCF core-level binding energy from a ground state and a spin-polarised core-hole run (50 atoms, 16 k-points): 3.0 min on 16 vCPUs (AMD EPYC).", "Together these used 74 vCPU-hours."]}}